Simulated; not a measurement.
{"formula": "La2Ir4CuGe3", "space_group": "P-4m2", "property": "Mössbauer parameters", "of": {"nucleus": "193Ir"}, "method": {"name": "r²SCAN", "program": "dft", "known_error": "These runs use's own PAW data, which differ from the ground state's."}, "notes": ["Spin–orbit coupling is left out, which can move the gradients at and beside Ir. In our tests it moved some heavy elements' by next to nothing, and Bi's in Bi₂Se₃ by over half.", "Where the asymmetry is near 1, the signs and Vzz's axis say little."], "structure": {"cell": {"a": 4.222, "c": 10.338}, "sites": [["La", "2g", 0, 0.5, 0.2571], ["Ir", "1a", 0, 0, 0], ["Ir", "1b", 0.5, 0.5, 0], ["Ir", "2g", 0, 0.5, 0.6328], ["Cu", "1c", 0.5, 0.5, 0.5], ["Ge", "1d", 0, 0, 0.5], ["Ge", "2g", 0, 0.5, 0.8719]], "relaxed_in": "r²SCAN", "starting_structure": "a calculated one from the Alexandria database"}, "values": {"sites": {"Ir1": {"isomer_shift_mm_per_s": -0.44, "quadrupole_splitting_mm_per_s": 1.46, "Vzz_1e21_V_per_m2": 9.49, "asymmetry": 0, "Vzz_axis": "along c"}, "Ir2": {"isomer_shift_mm_per_s": -0.5, "quadrupole_splitting_mm_per_s": 1.43, "Vzz_1e21_V_per_m2": 9.25, "asymmetry": 0, "Vzz_axis": "along c"}, "Ir3": {"isomer_shift_mm_per_s": 0.95, "quadrupole_splitting_mm_per_s": 2.74, "Vzz_1e21_V_per_m2": 15.4, "asymmetry": 0.98}}, "mean_isomer_shift_mm_per_s": 0.24}, "ground_state": {"method": "r²SCAN", "program": "dft", "energy_above_hull_meV_per_atom": 19, "magnetic_order": "none"}, "notes_on_the_results": {"notes": ["The parameters are for atoms at rest. Velocities are for the γ ray of 73 keV. The splitting has the sign of eQVzz, for the ground level's tabulated quadrupole moment Q of +751 mb (Stone, IAEA, INDC(NDS)-0833, 2021). A site's number counts its element's sites in the structure's order.", "At Ir3 the asymmetry is so near 1 that the quadrupole splitting and Vzz have no sign.", "By Löwdin's projections in the DFT code, Ir1's d orbitals hold 8.07 electrons, and dxy + dx²−y² − (dxz + dyz)/2 − dz² is −0.17, with z along the axis of Vzz; Ir2's d orbitals hold 8.08 electrons, and dxy + dx²−y² − (dxz + dyz)/2 − dz² is −0.20, with z along the axis of Vzz; Ir3's d orbitals hold 8.19 electrons, and dxy + dx²−y² − (dxz + dyz)/2 − dz² is −0.14, with z along the axis of Vzz. These counts move charge from anions to cations, so they compare only between sites with like neighbours, and to about 0.03 electron. A positive imbalance makes Vzz more positive, but uneven p orbitals, which aren't counted, often outweigh it.", "The isomer shift is against Ir metal, from the density at the nucleus by a straight line that is fitted to the measured shifts of 7 sites. So few sites make the known error itself unsure, and five of them are complex ions, which we calculated in salts of our own choice."]}, "run_times": {"this_property": ["r²SCAN single point with electric field gradients (10 atoms, 2,250 k-points): 3.6 min on 4 vCPUs (Intel Xeon).", "r²SCAN single point with electric field gradients on a coarser k-mesh as a check (10 atoms, 968 k-points): 82 s on 4 vCPUs (Intel Xeon).", "r²SCAN single point (10 atoms, 486 k-points): 49 s on 4 vCPUs (AMD EPYC).", "Together these used 23 vCPU-minutes."]}}